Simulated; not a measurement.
{"molecule": "TaEtCl2", "what": "The cross section and rate for the ionisation of dichloro(ethyl)tantalum by electrons, with its polarisability, in the gas", "formula": "C2H5Cl2Ta", "ligands": {"Et": "ethyl"}, "about": "Each species is calculated as one molecule in vacuum, in its lowest form found. Molecules are chosen to fill series, and some have never been made.", "series": ["The ions of MEtCl2, in the gas", "The ions of TaCl2X, in the gas", "The ions of TaEtClₙ, in the gas"], "method": {"structure": "The lowest form found of the neutral, a triplet, from starts that the learned potential OrbMol-v2 proposed. It was relaxed in ωB97X-D3(BJ), in PySCF.", "cross_section": "The binary-encounter-Bethe (BEB) model of Kim and Rudd (Phys. Rev. A 50, 3954), a formula with no fitted constant, on the binding and kinetic energies of Hartree–Fock orbitals from PySCF 2.15.1. Those are in def2-TZVP. The level with the largest share (98%) of the orbital that ωB97X-D3(BJ)'s ion lacks is moved to ωB97M-V's vertical ionisation energy, as is any that lies above that, and the others keep Hartree–Fock's energies, which are often too deep. The rates depend strongly on those levels, so they're rougher than the peak. It's the total over all the ions that a collision gives, but leaves out excitation followed by autoionisation. Orbitals of like energies are listed together. Atoms beyond Ne have that basis uncontracted, and SBKJC core potentials, after Huo and Kim (Chem. Phys. Lett. 319, 576). Ionisation from those cores is left out.", "on_G₀W₀'s_levels": "The same sum, on ωB97X-D3(BJ)'s orbitals in that basis, with their binding energies from PySCF's G₀W₀ (density-fitted, by analytic continuation), and with no level moved. Each estimates a band of the photoelectron spectrum, without spin–orbit coupling, though beyond about 20 eV a real band often breaks up into satellites. Levels that DFT puts deeper than 40 eV only keep DFT's energies, and are marked so. A level's make-up is Löwdin's, in the free atoms' orbitals. Each spin has levels of its own, which only roughly stand for the ion's multiplets.", "dipole_and_polarisability": "ωB97M-V without its VV10 term, in PySCF, with all electrons in x2c-TZVPPall and diffuse functions. The polarisability is the electronic part alone, from the dipole in small static fields."}, "checks_against_measurements": ["On 1 measured peak cross section of a transition metal's compound, BEB on Hartree–Fock's levels is off by 0.30 Å² (2.0%), but that is too few to judge. BEB on G₀W₀'s levels is off by 9.7%.", "The rates, and the cross sections away from the peak, aren't checked.", "On 23 measured first photoelectron bands of transition metals' compounds (mostly closed shells), G₀W₀ is off by a mean of 0.25 eV (2.6%) and at most 0.7 eV, which passes the limit of 5% that was set beforehand. Their deeper levels aren't checked.", "On 16 measured polarisabilities (of hydrides, halides, three metallocenes and OsO4), ωB97M-V is off by a mean of 0.31 Å³ (3.6%), which passes the limit of 6% that was set beforehand, as do its trends. It had no case like this one, so this counts as unchecked."], "doubts": ["Some of these results are doubtful; see the notes after them."], "vertical_ionisation_energy_eV": {"ωB97M-V": 7.38, "PBE0-D3(BJ)": 7.35, "r²SCAN-D4": 7.27, "B2GP-PLYP-D3(BJ)": 7.27, "CCSD(T)": 7.35}, "Hartree–Fock_orbitals_[binding_eV,kinetic_eV,electrons]": [[9.1, 41.2, 1, "moved to the ionisation energy"], [9.5, 31.5, 1], [10.8, 33.2, 2], [12.9, 23.1, 4], [13.2, 22.7, 4], [13.5, 27.0, 2], [13.8, 26.2, 2], [14.1, 31.0, 2], [15.1, 25.0, 2], [15.8, 25.1, 2], [16.5, 23.7, 2], [22.7, 33.6, 2], [27.6, 34.5, 2], [29.2, 15.8, 3], [29.6, 15.1, 1], [48.1, 47.1, 2], [49.7, 45.9, 1], [51.2, 45.8, 3], [88.7, 35.8, 2], [305.2, 435.9, 4]], "BEB_cross_section_Å²": {"8 eV": 0.0692, "10 eV": 0.337, "12 eV": 0.825, "15 eV": 2.49, "20 eV": 6.49, "30 eV": 11.7, "50 eV": 15.7, "70 eV": 16.4, "100 eV": 15.8, "200 eV": 12.3, "500 eV": 7.14, "1000 eV": 4.31}, "its_peak": {"eV": 70, "Å²": 16.4}, "BEB_rate_coefficient_for_Maxwellian_electrons_m³_per_s": {"kT = 2 eV": {"value": 5.5e-16, "with_the_methods'_highest_and_lowest_ionisation_energies": [5.5e-16, 5.8e-16]}, "kT = 3 eV": {"value": 3.8e-15, "with_the_methods'_highest_and_lowest_ionisation_energies": [3.8e-15, 3.9e-15]}, "kT = 5 eV": {"value": 2.4e-14, "with_the_methods'_highest_and_lowest_ionisation_energies": [2.4e-14, 2.4e-14]}, "kT = 10 eV": {"value": 1.2e-13, "with_the_methods'_highest_and_lowest_ionisation_energies": [1.2e-13, 1.2e-13]}}, "on_G₀W₀'s_levels": {"G₀W₀_levels_[binding_eV,kinetic_eV,electrons,make-up]": [[7.3, 40.7, 1, "87% Ta 5d"], [8.2, 30.8, 1, "71% Ta 5d, 26% Ta 6s"], [9.9, 33.9, 1, "59% C 2p"], [10.2, 33.8, 1, "56% C 2p"], [12.2, 23.6, 5, "88% Cl 3p"], [12.5, 23.9, 2, "76% Cl 3p"], [12.7, 25.1, 3, "58% Cl 3p"], [13.0, 27.0, 2, "62% Cl 3p"], [13.2, 31.1, 2, "65% C 2p"], [14.1, 25.5, 2, "72% Cl 3p"], [14.7, 25.3, 2, "61% C 2p, 25% H 1s"], [15.4, 24.1, 2, "62% C 2p, 30% H 1s"], [20.2, 34.5, 2, "38% C 2s, 36% H 1s"], [24.0, 35.4, 2, "60% C 2s, 30% H 1s"], [24.8, 15.7, 4, "90% Cl 3s"], [44.3, 46.8, 2, "99% Ta 5p", "DFT's"], [45.8, 46.0, 4, "98% Ta 5p", "DFT's"], [79.7, 36.4, 2, "98% Ta 5s", "DFT's"], [279.3, 435.5, 4, "99% C 1s", "DFT's"]], "BEB_cross_section_Å²": {"8 eV": 0.088, "10 eV": 0.537, "12 eV": 1.21, "15 eV": 3.65, "20 eV": 8.18, "30 eV": 13.9, "50 eV": 18.1, "70 eV": 18.6, "100 eV": 17.8, "200 eV": 13.7, "500 eV": 7.87, "1000 eV": 4.72}, "its_peak": {"eV": 67, "Å²": 18.7}, "BEB_rate_coefficient_for_Maxwellian_electrons_m³_per_s": {"kT = 2 eV": 8.2e-16, "kT = 3 eV": 5.4e-15, "kT = 5 eV": 3.1e-14, "kT = 10 eV": 1.4e-13}, "agreement": "Its first level, at 7.26 eV, is 1% below ωB97M-V's vertical ionisation energy without its spin–orbit shift. Its peak is 14% above that on Hartree–Fock's levels, and its rate at kT = 3 eV is 39% above theirs."}, "in_ωB97M-V": {"dipole_moment_D": 0.87, "mean_polarisability_Å³": 14.9}, "atoms_in_ωB97X-D3(BJ)_Å": "Ta 0.000 0.000 0.000; C 2.167 -2.237 0.205; C 1.631 -1.161 -0.748; H 2.567 -1.791 1.120; H 1.381 -2.939 0.500; H 2.972 -2.823 -0.252; H 1.228 -1.623 -1.664; H 2.441 -0.499 -1.083; Cl -1.967 -0.451 -1.087; Cl 0.877 1.245 1.719", "notes_on_the_results": {"doubts": ["The singlet of TaEtCl2 lies too close to its triplet to be sure of its spin."]}, "run_times": ["ωB97X-D3(BJ) relaxations of a neutral species, with its vibrations, and its single points in four functionals and with spin–orbit coupling, and its ions at that structure, its Hartree–Fock orbitals and its dipole in small fields, in PySCF (10 atoms): 1,326 s on 8 vCPUs (Intel Xeon).", "ωB97X-D3(BJ) single points of a neutral and its cation, with the neutral's Hartree–Fock orbitals and G0W0 levels, in PySCF (10 atoms): 68 s on 4 vCPUs (AMD EPYC)."]}